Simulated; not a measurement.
{"formula": "CaMnF4", "space_group": "P4/nbm", "property": "relaxed structure and formation energy", "method": {"name": "r²SCAN+U (U = 1.7 eV on Mn)", "program": "dft", "known_error": "On oxides and halides with a U in our tests, it missed measured formation enthalpies by 0.03 eV per atom and volumes by 1% on average. Its competing phases and elements may have used any of our builds. Put on one zero, their energies agreed within 0.13 meV per atom in nine of ten, but about one magnetic run in fifty ended in another state."}, "notes": ["A learned potential took the relaxation's first steps, and DFT finished it. No distortion of lower symmetry was looked for, except any that an order of spins or orbitals brings, so the crystal may be unstable against one.", "The hull is built from a list of measured and predicted phases of these elements, in the same method. Most of those were relaxed by a learned potential and then loosely by DFT, which in a few left the potential's cell as it was.", "The energies of the metals with a U, and of O₂, F₂ and Cl₂, each have a shift that is fitted to measured formation enthalpies.", "In our tests on fluorides of Cr and Co, the method favoured the metal's higher valence by about 0.2 eV per metal atom, which bears on the energy above the hull.", "The formation energy is relative to fcc Ca, Mn's fitted energy and F₂'s fitted energy.", "In our tests on five chlorides and bromides, the gap in r²SCAN with a U was up to 1.5 eV too narrow. We have tested no fluoride, whose gap may be several eV too narrow.", "r²SCAN+U can choose the wrong magnetic order, or give one to a crystal that really has none."], "caution": "Some of these results are doubtful; see the notes after them.", "structure": {"origin_choice": 2, "cell": {"a": 5.39, "c": 5.301}, "sites": [["Ca", "2a", 0.25, 0.25, 0], ["Mn", "2d", 0.75, 0.25, 0.5], ["F", "8m", 0.0399, 0.9601, 0.251]], "relaxed_in": "r²SCAN+U (U = 1.7 eV on Mn)", "before_relaxation": {"source": "a calculated one from the Alexandria database", "space_group": "Pnc2", "cell": {"a": 5.582, "b": 5.253, "c": 6.004}, "sites": [["Ca", "2a", 0, 0, 0], ["Mn", "2b", 0.5, 0, 0.3559], ["F", "4c", 0.1822, 0.2088, 0.2896], ["F", "4c", 0.3354, 0.7401, 0.5852]]}}, "values": {"formation_energy_eV_per_atom": -3.593, "energy_above_hull_meV_per_atom": 13, "band_gap_eV": 4.98, "gap_is_direct": false, "least_direct_gap_eV": 5.06, "density_g_per_cm3": 3.69, "volume_Å3_per_atom": 12.83, "magnetic_order": "antiferromagnetic", "kind_of_order_is_decided_in_this_method": true, "net_moment_μB_per_formula_unit": 0.0, "dimensions_of_bonding": 3, "is_polar": false, "nearest_neighbours_Å": {"Mn–F": 2.08, "Ca–F": 2.34}, "neighbours": {"Ca": "8 F at 2.34 Å", "Mn": "8 F (4 at 2.08 and 4 at 2.57 Å) [distorted MnF₈ cube]", "F": "2 Mn at 2.08 and 2.57 Å and 2 Ca at 2.34 Å"}, "shortest_distances_of_other_pairs_Å": {"Ca–Mn": 3.78, "Ca–Ca": 3.81, "Mn–Mn": 3.81}, "lowest_mixture_of_other_formulas": [{"formula": "CaF2", "space_group": "Fm-3m", "share_of_atoms": 0.5, "formation_energy_eV_per_atom": -4.259, "structure_is_from": "the Materials Project"}, {"formula": "MnF2", "space_group": "P4_2/mnm", "share_of_atoms": 0.5, "formation_energy_eV_per_atom": -2.953, "structure_is_from": "the Materials Project"}], "energy_above_that_mixture_meV_per_atom": 13}, "notes_on_the_results": {"notes": ["In a separate calculation of its elastic constants at 0 K, a strain lowered the structure's energy, so it came out mechanically unstable. These values are for it undistorted.", "The crystal's relaxation moved far from the starting structure.", "The crystal's relaxation began in space group Pnc2 with 12 atoms in the primitive cell, and ended within 0.03 Å of the higher symmetry of space group P4/nbm.", "Through its 8 F, Ca shares edges with 4 Ca and 8 Mn. Through its 8 F, Mn shares edges with 8 Ca and 4 Mn.", "Another structure of this formula, one from Alexandria in space group C2/c, lies 1 meV per atom below the crystal, which counts as a tie, and its volume is about 2% larger.", "Occupations of the d shells' natural orbitals, out of 1 for each spin, with U = 1.7 eV on Mn: Mn, majority 1.00 × 5 and minority 0.05 × 3, 0.02 × 2.", "The band gap is indirect, from X to Γ. The least direct gap lies at Γ."]}, "run_times": {"relaxation_and_ground_state": ["The learned potential PET-OMat, first guess at the structure, which DFT may not use (12 atoms): 9 s on 4 vCPUs (AMD EPYC).", "r²SCAN+U single point, 12 runs (spin-polarised): from 10 s (12 atoms, 54 k-points, light settings) to 31 s (12 atoms, 180 k-points, light settings) on 4 vCPUs (AMD EPYC), summing to 3.6 min.", "r²SCAN+U single point, 7 runs (spin-polarised, light settings): from 8 s (24 atoms, 36 k-points) to 18 s (24 atoms, 90 k-points) on 16 vCPUs (AMD EPYC), summing to 85 s.", "r²SCAN+U relaxation, 8 runs (spin-polarised): from 10 s (12 atoms, 54 k-points, 5 steps) to 20 s (24 atoms, 36 k-points, 5 steps) on 16 vCPUs (AMD EPYC), summing to 2.0 min.", "r²SCAN+U relaxation (12 atoms, 54 k-points, spin-polarised, 5 steps): 32 s on 4 vCPUs (AMD EPYC).", "r²SCAN+U single point with band energies, 3 runs (12 atoms, 250 k-points, spin-polarised): from 14 s (bands at 11 k-points) to 28 s (bands at 130 k-points) on 16 vCPUs (AMD EPYC), summing to 57 s.", "Together these used 87 vCPU-minutes."]}}